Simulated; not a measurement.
{"formula": "SrZnO2", "space_group": "Pnma", "property": "phonon spectrum", "method": {"name": "harmonic phonons by finite displacements in r²SCAN", "program": "The DFT code for the forces and phonopy 4.13 for the interpolation, with our own scripts for the force constants and sums", "known_error": "In our tests of r²SCAN on insulators without moments, the highest optical frequency at Γ, without any longitudinal shift, was typically 1.3% from the measured one (91 crystals) and the entropy at 298 K 1.2% (62), with nine in ten within about 6 and 4%, but one soft polar mode was 30% too low."}, "notes": ["The force constants are from frozen waves at 10 distinct wavevectors, on a superlattice that is at least 13 Å across.", "The LO–TO splitting is from Born charges and ε∞ found by perturbation theory with r²SCAN.", "The optical frequencies at Γ are without the shift of the longitudinal modes.", "The sums over the modes are given whether or not the crystal survives to each temperature, and leave out anharmonicity and thermal expansion.", "An instability between the calculated wavevectors could be missed, as could a weak one to a uniform strain.", "The Debye temperature is that of a Debye spectrum with the same mean frequency, and can lie far from the usual one, which rests on the sound waves.", "The dispersion's lines are in the reciprocal axes of the conventional cell, and run from Γ up to the wave that doubles the primitive cell. A point with * is interpolated, which is least sure for the lowest branches, and can make a real mode imaginary. At ζ = 0 the longitudinal modes have their shift for that direction.", "Wavevectors q are in the reciprocal axes of the conventional cell.", "The remaining notes are on the crystal's structure and ground state.", "The gap in r²SCAN is typically 20 to 30% too narrow, by our tests."], "caution": "The crystal's structure or ground state is in some doubt; see the notes after the results.", "structure": {"cell": {"a": 5.818, "b": 3.337, "c": 11.331}, "sites": [["Sr", "4c", 0.1924, 0.25, 0.131], ["Zn", "4c", 0.2934, 0.25, 0.8688], ["O", "4c", 0.0489, 0.25, 0.7418], ["O", "4c", 0.2619, 0.25, 0.4585]], "relaxed_in": "r²SCAN", "starting_structure": "a measured one from the Crystallography Open Database"}, "values": {"has_imaginary_modes": false, "highest_frequency_cm-1": 655, "optical_frequencies_at_gamma_cm-1": [42, 79, 100, 104, 109, 115, 120, 122, 122, 128, 134, 138, 139, 149, 163, 166, 178, 186, 194, 205, 222, 223, 223, 241, 241, 245, 247, 260, 261, 288, 309, 320, 369, 408, 431, 432, 442, 445, 445, 466, 482, 496, 504, 636, 652], "highest_longitudinal_frequency_at_gamma_cm-1": 655, "frequencies_at_zone_boundary_cm-1": {"q = (0, 0, 1/2)": [30, 30, 49, 49, 88, 88, 107, 107, 113, 113, 119, 119, 132, 132, 132, 132, 146, 146, 181, 181, 189, 189, 222, 222, 228, 228, 240, 240, 246, 246, 261, 261, 300, 300, 385, 385, 432, 432, 445, 445, 454, 454, 488, 488, 502, 502, 653, 653], "q = (1/2, 0, 0)": [74, 74, 79, 79, 100, 100, 103, 103, 117, 117, 123, 123, 129, 129, 145, 145, 146, 146, 190, 190, 201, 201, 226, 226, 234, 234, 236, 236, 236, 236, 272, 272, 336, 336, 345, 345, 422, 422, 437, 437, 440, 440, 445, 445, 600, 600, 611, 611], "q = (1/2, 0, 1/2)": [76, 76, 84, 84, 92, 92, 103, 103, 122, 122, 126, 126, 135, 135, 137, 137, 148, 148, 167, 167, 218, 218, 224, 224, 234, 234, 236, 236, 247, 247, 260, 260, 336, 336, 344, 344, 426, 426, 437, 437, 440, 440, 443, 443, 604, 604, 606, 606], "q = (1/2, 1/2, 1/2)": [93, 93, 93, 93, 124, 124, 124, 124, 147, 147, 147, 147, 173, 173, 173, 173, 202, 202, 202, 202, 228, 228, 228, 228, 240, 240, 240, 240, 302, 302, 302, 302, 336, 336, 336, 336, 396, 396, 396, 396, 508, 508, 508, 508, 588, 588, 588, 588], "q = (1/2, 1/2, 0)": [94, 94, 94, 94, 122, 122, 122, 122, 146, 146, 146, 146, 178, 178, 178, 178, 202, 202, 202, 202, 220, 220, 220, 220, 245, 245, 245, 245, 302, 302, 302, 302, 336, 336, 336, 336, 396, 396, 396, 396, 508, 508, 508, 508, 588, 588, 588, 588], "q = (0, 1/2, 1/2)": [104, 104, 119, 119, 121, 121, 123, 123, 126, 126, 152, 152, 184, 184, 185, 185, 198, 198, 212, 212, 213, 213, 223, 223, 232, 232, 240, 240, 266, 266, 310, 310, 322, 322, 349, 349, 389, 389, 408, 408, 484, 484, 515, 515, 551, 551, 624, 624], "q = (0, 1/2, 0)": [105, 105, 113, 113, 121, 121, 124, 124, 127, 127, 158, 158, 185, 185, 186, 186, 196, 196, 201, 201, 220, 220, 220, 220, 235, 235, 240, 240, 267, 267, 309, 309, 323, 323, 349, 349, 389, 389, 409, 409, 484, 484, 513, 513, 552, 552, 624, 624]}, "dispersion_cm-1": {"(ζ, 0, 0)": {"ζ = 0": [0, 0, 0, 42, 79, 100, 104, 109, 115, 120, 122, 122, 128, 134, 138, 147, 149, 163, 170, 178, 194, 205, 207, 222, 223, 226, 241, 241, 245, 247, 261, 288, 309, 320, 362, 369, 408, 431, 433, 442, 445, 445, 466, 491, 496, 582, 636, 652], "ζ = 1/4*": [32, 42, 70, 85, 85, 101, 104, 110, 111, 114, 118, 124, 125, 132, 133, 145, 150, 166, 173, 185, 195, 211, 217, 224, 226, 227, 234, 242, 244, 247, 257, 300, 300, 325, 357, 363, 414, 433, 434, 435, 443, 443, 453, 457, 550, 591, 629, 636], "ζ = 1/2": [74, 74, 79, 79, 100, 100, 103, 103, 117, 117, 123, 123, 129, 129, 145, 145, 146, 146, 190, 190, 201, 201, 226, 226, 234, 234, 236, 236, 236, 236, 272, 272, 336, 336, 345, 345, 422, 422, 437, 437, 440, 440, 445, 445, 600, 600, 611, 611]}, "(0, ζ, 0)": {"ζ = 0": [0, 0, 0, 42, 79, 100, 104, 109, 115, 120, 122, 122, 128, 135, 138, 139, 149, 163, 166, 178, 186, 194, 205, 222, 223, 223, 241, 241, 247, 260, 261, 288, 309, 320, 322, 369, 408, 431, 442, 445, 445, 466, 482, 496, 504, 573, 636, 652], "ζ = 1/4*": [67, 71, 79, 106, 108, 117, 122, 125, 133, 139, 142, 146, 157, 164, 170, 171, 174, 181, 182, 190, 191, 198, 200, 219, 227, 233, 246, 259, 260, 279, 283, 295, 297, 329, 350, 356, 387, 401, 410, 446, 487, 487, 493, 509, 514, 570, 627, 637], "ζ = 1/2": [105, 105, 113, 113, 121, 121, 124, 124, 127, 127, 158, 158, 185, 185, 186, 186, 196, 196, 201, 201, 220, 220, 220, 220, 235, 235, 240, 240, 267, 267, 309, 309, 323, 323, 349, 349, 389, 389, 409, 409, 484, 484, 513, 513, 552, 552, 624, 624]}, "(0, 0, ζ)": {"ζ = 0": [0, 0, 0, 42, 79, 100, 104, 109, 115, 120, 122, 122, 128, 134, 138, 139, 149, 163, 166, 178, 186, 202, 205, 222, 223, 223, 241, 245, 247, 254, 260, 261, 288, 309, 369, 408, 431, 433, 437, 445, 445, 466, 482, 496, 497, 504, 652, 655], "ζ = 1/4*": [17, 25, 35, 49, 69, 103, 106, 107, 115, 121, 121, 124, 128, 130, 134, 140, 141, 151, 178, 179, 186, 198, 213, 222, 223, 229, 238, 245, 247, 249, 260, 262, 292, 307, 373, 400, 431, 432, 443, 445, 445, 462, 484, 492, 500, 504, 652, 654], "ζ = 1/2": [30, 30, 49, 49, 88, 88, 107, 107, 113, 113, 119, 119, 132, 132, 132, 132, 146, 146, 181, 181, 189, 189, 222, 222, 228, 228, 240, 240, 246, 246, 261, 261, 300, 300, 385, 385, 432, 432, 445, 445, 454, 454, 488, 488, 502, 502, 653, 653]}}, "density_of_states": {"bin_width_cm-1": 40, "percent_of_modes": [0, 2, 12, 15, 12, 14, 7, 6, 6, 4, 4, 3, 6, 2, 3, 4, 0]}, "mean_frequency_cm-1": 269, "mean_frequency_by_element_cm-1": {"Sr": 146, "Zn": 192, "O": 369}, "debye_temperature_of_the_mean_frequency_K": 517, "widest_gap_cm-1": 0, "zero_point_energy_meV_per_atom": 50.1, "vibrational_free_energy_meV_per_atom": {"50 K": 50, "100 K": 48, "200 K": 36, "298 K": 14, "600 K": -90, "1000 K": -286}, "vibrational_entropy_J_per_K_mol_atoms": {"50 K": 1.6, "100 K": 6.6, "200 K": 16.7, "298 K": 24.6, "600 K": 40.5, "1000 K": 52.9}, "isochoric_heat_capacity_J_per_K_mol_atoms": {"50 K": 4.0, "100 K": 10.8, "200 K": 18.1, "298 K": 21.2, "600 K": 23.9, "1000 K": 24.5}, "isochoric_specific_heat_at_298_K_J_per_g_K": 0.458, "mean_on_site_force_constant_N_per_m": {"Sr": 127, "Zn": 178, "O": 147}, "rms_displacement_along_one_axis_at_298_K_Å": {"Sr": 0.079, "Zn": 0.077, "O": 0.087}, "rms_displacement_along_one_axis_at_0_K_Å": {"Sr": 0.039, "Zn": 0.041, "O": 0.059}, "rms_displacement_by_axis_at_298_K_Å": {"Sr": {"a": 0.09, "b": 0.069, "c": 0.076}, "Zn": {"a": 0.081, "b": 0.078, "c": 0.073}, "O": {"a": 0.096, "b": 0.082, "c": 0.083}}}, "ground_state": {"method": "r²SCAN", "program": "dft", "energy_above_hull_meV_per_atom": 0, "magnetic_order": "none"}, "notes_on_the_results": {"notes": ["The zone's boundary is listed only where a wave doubles the cell. The softest mode there has 48% of its kinetic energy on Sr, 39% on Zn and 13% on O, and moves the atoms mostly along a.", "The spectrum has no gap wider than 6 cm⁻¹.", "The remaining notes are on the crystal's structure and ground state.", "Learned potentials relaxed some other structures of this formula and put them higher, and DFT didn't calculate them, so one may still be lower."]}, "run_times": {"this_property": ["r²SCAN single point, 17 runs (16 atoms, 64 k-points): 14 to 26 s each on 4 vCPUs (AMD EPYC), summing to 6.0 min.", "r²SCAN single point, 73 runs: from 12 s (32 atoms, 32 k-points) to 44 s (64 atoms, 16 k-points) on 16 vCPUs, summing to 28 min.", "r²SCAN DFPT permittivity and Born charges with their ground state (16 atoms, 64 k-points, further k-points of its own for the field's response): 50 s on 4 vCPUs (Intel Xeon Platinum 8488C).", "phonopy, phonon spectrum and thermal properties from given force constants (16 atoms): 3 s on 4 vCPUs (AMD EPYC).", "phonopy, phonon density of states from given force constants (16 atoms): 2 s on 4 vCPUs (AMD EPYC).", "phonopy, phonon dispersion from given force constants (16 atoms): 2 s on 4 vCPUs (AMD EPYC).", "Together these used 8.0 vCPU-hours."]}}